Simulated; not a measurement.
{"formula": "KOs2O6", "space_group": "Fd-3m", "property": "magnetic ground state among collinear orders", "method": {"name": "r²SCAN", "program": "dft", "known_error": "On oxides and halides that come out as metals without a U in our tests, it told rightly whether a magnet has a net moment or is an antiferromagnet in 25 of 44, and gave moments to 32 of 38 that have no magnetic order. Its competing phases and elements may have used any of our builds. Put on one zero, their energies agreed within 0.13 meV per atom in nine of ten, but about one magnetic run in fifty ended in another state."}, "notes": ["The moments are spins alone, and a site's is that within a sphere whose radius is about 0.4 of its atom's shortest bond. That holds only a third to three quarters of a 4d or 5d ion's spin.", "The values with spin–orbit coupling rest on a further run, with no atom moved and the spins started along c. All the others leave it out.", "A real form can lie above another if it is made at high pressure or temperature. DFT can also misrank two forms, as r²SCAN puts rutile above anatase, and hcp Co above bcc.", "Without a U, r²SCAN can turn an insulating oxide or halide with moments into a metal.", "The magnetic orders were compared without spin–orbit coupling, which is strong on Os, and can change which is lowest.", "r²SCAN can give a metal moments that are too large, or that the real one lacks, and can choose the wrong order."], "caution": "Some of these results are doubtful; see the notes after them.", "structure": {"origin_choice": 2, "cell": {"a": 10.088}, "sites": [["K", "8a", 0.125, 0.125, 0.125], ["Os", "16d", 0.5, 0.5, 0.5], ["O", "48f", 0.433, 0.125, 0.125]], "relaxed_in": "r²SCAN", "starting_structure": "a measured one from the Crystallography Open Database"}, "values": {"magnetic_order": "antiferromagnetic", "kind_of_order_is_decided_in_this_method": true, "net_moment_μB_per_formula_unit": 0.0, "site_moments_μB": {"Os": [0.66, -0.66], "O": [0.05, -0.05, 0.0]}, "with_spin_orbit": {"sizes_of_spin_moments_μB": {"Os": 0.59}}, "without_it_on_the_same_k_points": {"sizes_of_spin_moments_μB": {"Os": 0.66}}, "list_of_orders": [{"order": "spins opposed in 2/3 of the Os–Os pairs at 3.57 Å and 2/3 at 6.18 Å", "energy_meV_per_magnetic_atom": -50}, {"order": "the ground state's order (spins opposed in 2/3 of the Os–Os pairs at 3.57 Å and 1/3 at 6.18 Å)", "energy_meV_per_magnetic_atom": -46}, {"order": "spins opposed in 1/3 of the Os–Os pairs at 3.57 Å and 2/3 at 6.18 Å", "energy_meV_per_magnetic_atom": -26}, {"order": "spins opposed in half of the Os–Os pairs at 3.57 Å and half at 6.18 Å (0.8 μB on Os)", "energy_meV_per_magnetic_atom": -17.1}, {"order": "no moments", "energy_meV_per_magnetic_atom": 0}]}, "ground_state": {"method": "r²SCAN", "program": "dft", "energy_above_hull_meV_per_atom": 20}, "notes_on_the_results": {"notes": ["By their coarse meshes of k-points, the list's energies can be several meV off.", "The crystal lies 20 meV per atom above another structure of this formula, one from the Materials Project in space group P-1.", "Spins are opposed in 2/3 of the Os–Os pairs at 3.57 Å. The spins form (210) layers 1.1 Å apart, two up and two down.", "This is the lowest state found from seven collinear starts. The list's distances and energies, per Os, are from rougher runs with fewer k-points, on the structure to which parallel spins first relaxed. With the two compared states relaxed and with the full k-points, this state lies 57 meV per Os below the state without moments. The order that is lowest in the list has no final run to set against this one, so the pattern of the opposed spins is in doubt.", "The state without moments gains 13.2 meV per Os by a distortion that changes the crystal's symmetry, to which an opposed order led, and the comparison allows for that.", "In its magnetic order, a distortion shifts atoms by up to 0.09 Å, which is averaged out in the structure that is given. Before that averaging, Os has 6 O (2 at 1.89, 2 at 1.91 and 2 at 1.92 Å).", "Spin–orbit coupling takes the ground state's density of states at the Fermi level from 0.25 to 0.33 per eV per atom."]}}